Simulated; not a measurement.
{"formula": "CuHg(SeO3)2", "space_group": "P2_1/c", "property": "relaxed structure and ground state", "method": {"name": "revPBE+D3", "program": "dft", "in_general": "The crystal is relaxed with density functional theory in a plane-wave PAW code, using revPBE+D3, with spin. That is revPBE, a GGA functional, with the D3(BJ) correction for dispersion forces. DFT starts from a learned potential's guess (PET-MAD or PET-OMat) where that lies near the starting structure, and from the starting structure too where the guess goes far. A few collinear magnetic orders are tried wherever a moment survives, and the relaxation keeps the starting symmetry unless such an order lowers it. All this is at 0 K, for perfectly ordered crystals, without zero-point energy, spin–orbit coupling or a Hubbard U."}, "structure": {"cell": {"a": 7.644, "b": 10.473, "c": 7.44, "beta": 94.55}, "sites": [["Cu", "4e", 0.185, 0.0859, 0.4846], ["Hg", "4e", 0.2396, 0.0601, 0.0146], ["Se", "4e", 0.0708, 0.7213, 0.7426], ["Se", "4e", 0.4475, 0.6105, 0.1848], ["O", "4e", 0.0416, 0.6197, 0.92], ["O", "4e", 0.0536, 0.6168, 0.5599], ["O", "4e", 0.1373, 0.2111, 0.2875], ["O", "4e", 0.2873, 0.0068, 0.7094], ["O", "4e", 0.3695, 0.0144, 0.3433], ["O", "4e", 0.4938, 0.6491, 0.4085]], "relaxed_in": "revPBE+D3", "starting_structure": "a measured one from the Crystallography Open Database", "before_relaxation": {"space_group": "P2_1/c", "cell": {"a": 7.583, "b": 10.367, "c": 7.413, "beta": 95.01}, "sites": [["Cu", "4e", 0.1831, 0.082, 0.4806], ["Hg", "4e", 0.2398, 0.055, 0.0091], ["Se", "4e", 0.0682, 0.7185, 0.7444], ["Se", "4e", 0.4515, 0.6086, 0.1905], ["O", "4e", 0.0391, 0.6163, 0.9184], ["O", "4e", 0.0493, 0.6152, 0.5646], ["O", "4e", 0.1355, 0.2121, 0.2869], ["O", "4e", 0.293, 0.0078, 0.7077], ["O", "4e", 0.3685, 0.0153, 0.3411], ["O", "4e", 0.4971, 0.6423, 0.4134]]}}, "values": {"volume_Å3_per_atom": 14.84, "density_g_per_cm3": 5.8, "formation_energy_eV_per_atom": -0.557, "band_gap_eV": 0.93, "least_direct_gap_eV": 0.93, "magnetic_order": "antiferromagnetic", "net_spin_moment_μB_per_formula_unit": 0.0, "largest_atomic_spin_moment_μB": 0.6}, "measured": ["Measured at an unlisted temperature: a = 7.583 Å, b = 10.367 Å, c = 7.413 Å and β = 95.01° (Cao et al., Dalton Transactions, 2015; COD 7035128). The relaxed volume is 2.3% larger. In the measured cell, the relaxed fractional coordinates put every atom within 0.09 Å of its measured place."], "notes_on_the_results": {"notes": ["Relaxed CuHg(SeO₃)₂: space group P2_1/c, 40 atoms in the primitive cell, 14.84 Å³ per atom, 5.80 g/cm³", "Neighbours: Cu has 5 O (4 at 1.96 to 1.98 and 1 at 2.45 Å). Hg has 6 O at 2.27 to 2.74 Å [2 more O at 3.00 to 3.07 Å]. Se1 and Se2 have 3 O at 1.72 to 1.75 Å [SeO₃ trigonal pyramid]. O1 has 1 Se at 1.72 Å and 2 Cu at 1.96 and 2.45 Å. O2 has 1 Se at 1.74 Å and 2 Hg at 2.34 and 2.38 Å. O3 and O5 have 1 Se at 1.74 to 1.75 Å, 1 Cu at 1.97 to 1.98 Å (Se–O–Cu 117 to 119°) and 1 Hg at 2.61 to 2.74 Å. O4 has 1 Se at 1.75 Å, 1 Cu at 1.97 Å (Se–O–Cu 116°) and 1 Hg at 2.39 Å. O6 has 1 Se at 1.72 Å and 1 Hg at 2.27 Å (Se–O–Hg 105°). The shortest Cu–Cu distance is 3.37 Å, Cu–Hg 3.56 Å and Hg–Hg 3.86 Å.", "Formation energy: −0.557 eV per atom, from fcc Cu (space group Fm-3m), bcc Hg (space group Im-3m; revPBE+D3 puts this form 12 meV per atom lower than α-Hg), trigonal Se (space group P3_121) and O₂ molecules.", "Magnetism: antiferromagnetic, with no net moment. Spins are parallel out to 5.07 Å, and opposed in all of the Cu–Cu pairs at 5.13 Å and in none at 6.78 Å. The spins form (100) layers 2.8 to 4.8 Å apart, two up and two down. The moments within atomic spheres, whose radii are about 0.4 of each atom's shortest bond and so grow with it, are Cu ±0.60, O1 ±0.08, O3 ±0.08, O4 ±0.06, O5 ±0.08 μB.", "This is the lowest state found from 14 collinear starts. On the structure relaxed from parallel spins, rougher runs with fewer k-points give the states these energies in meV per Cu, by the share of Cu–Cu pairs that are opposed: this order (none at 3.37 Å, none at 5.07 Å and all at 5.13 Å), −2.8; all at 3.37 Å, none at 5.07 Å and all at 5.13 Å, −1.1; none at 3.37 Å, half at 5.07 Å and all at 5.13 Å, −0.8; parallel, 0. With the full k-points, and relaxed only where that promised a gain, this state lies 2.8 meV per Cu below parallel spins. Relaxing this order promised next to no gain, so its structure is the one to which the parallel start relaxed. The list leaves out further states, from +0.1 up.", "Band gap (revPBE+D3): 0.93 eV, direct. That is in the zone of the magnetic cell, which is twice as large as the crystal's primitive cell and folds its bands."]}, "run_times": {"this_calculation": ["The learned potential PET-MAD, first guess at the structure, which DFT may not use (40 atoms): 31 s on 4 vCPUs (AMD EPYC).", "revPBE+D3 single point, 2 runs (40 atoms): 32 s (24 k-points, light settings) and 56 s (16 k-points, spin-polarised) on 4 vCPUs.", "revPBE+D3 single point, 18 runs (spin-polarised): from 18 s (40 atoms, 24 k-points, light settings) to 2.2 min (80 atoms, 36 k-points) on 16 vCPUs, summing to 11 min.", "revPBE+D3 relaxation (40 atoms, 36 k-points, spin-polarised, 8 steps): 49 s on 16 vCPUs (AMD EPYC).", "revPBE+D3 single point with band energies, 2 runs (80 atoms, 36 k-points, spin-polarised): 75 s (bands at 23 k-points) and 3.2 min (bands at 89 k-points) on 16 vCPUs (AMD EPYC).", "s-dftd3, D3 dispersion energies at several volumes (40 atoms): 1 s on 4 vCPUs (Intel Xeon).", "Together these used 4.4 vCPU-hours."]}}